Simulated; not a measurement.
{"material": "amorphous Be₀.₆La₀.₄O₁.₀₃N₀.₁₁ on GaN", "family": "amorphous insulators on GaN and silicon carbide", "design": {"channel": "GaN", "host": "Be", "guest": "La", "share": 0.4, "nitrogen": 0.1}, "what": "one periodic stack of amorphous Be₀.₆La₀.₄O₁.₀₃N₀.₁₁ and GaN(0001), with two interfaces", "formula": "Be35Ga120La23H18N127O68", "method": "Quenched from the melt with the learned potential PET-MAD, and partly relaxed in r²SCAN with the channel's inner planes held. The barriers use this stack's line-up, HSE06 edges for the channel, and dielectric-dependent PBE0 edges for the vibrating glass. The channel is two mirrored halves, whose backs are capped with hydrogen and face each other across a gap.", "check_against_measurements": {"summary": "Barriers for holes were compared with 18 photoemission values from three groups, mostly of simple oxides on GaN. A change of insulator within one group's values was 0.63 eV off, against 1.03 eV for predicting no change, but among the metal oxides alone it was hardly better than predicting no change. Barriers for electrons failed the same check (1.6 eV off, no better than no change), and oxynitrides, the interface's own dipole and the other properties are unchecked.", "properties": {"barrier for holes": {"bar": "missed, with an error in a change of 0.63 eV, where 0.5 was allowed and predicting no change gives 1.03", "least_change_taken_as_resolved": "0.65 eV"}}, "failed": {"barrier for electrons": "an error in a change of 1.63 eV, against a bar of 0.50 and 1.60 for predicting no change"}}, "known_limit": "Against 12 measured cases on GaN and SiC, ten of this method's conduction edges were within about 0.8 eV, as often high as low. MgO's was about 3 eV too low, and that of an oxide of Al and Ti 1.5 eV too high. So a change in the barrier for electrons between insulators was no better than predicting none.", "caveats": ["By our own rule, a cell is partly crystallised if its cations' strongest Bragg peak is over half a perfect crystal's. Glassy ones have 0.15 to 0.4 of it, and some lie between.", "The hybrid's gaps of these glasses can miss those of real films by about 2 eV either way. Silica's is 9.9 eV against a measured 8.9 (Afanas'ev and Stesmans, 2000), and MgO's barriers on GaN are 2.3 eV for holes and 0.1 for electrons, against a measured 1.2 and 2.8 (Supardan and colleagues, 2019)."], "quench_ps": 13.8, "partly_crystallised": false, "strongest_bragg_peak_of_the_cations": 0.139, "barriers_ev": {"electrons": 2.051, "holes": -0.059}, "r2scan_gap_at_one_k_point_ev": 1.455, "largest_force_left_ev_angstrom": 0.121, "structure_from_learned_potential": {"lattice_angstrom": [[9.567, 5.524, 0.0], [-9.567, 5.524, 0.0], [0.0, 0.0, 46.026]], "sites_fractional": [["Ga", 0.0015, 0.4981, 0.6061], ["Ga", 0.1688, 0.8369, 0.6086], ["Ga", 0.9977, 0.9992, 0.6106], ["Ga", 0.1673, 0.3297, 0.6107], ["Ga", 0.326, 0.6607, 0.6095], ["Ga", 0.3288, 0.1674, 0.6089], ["Ga", 0.5083, 0.5087, 0.6119], ["Ga", 0.6592, 0.8355, 0.6111], ["Ga", 0.4957, 0.0016, 0.6094], ["Ga", 0.6663, 0.3337, 0.6077], ["Ga", 0.8362, 0.6678, 0.6073], ["Ga", 0.8366, 0.1703, 0.6106], ["N", 0.165, 0.6685, 0.5948], ["N", 0.3329, 0.0033, 0.5945], ["N", 0.1622, 0.163, 0.5947], ["N", 0.3359, 0.4991, 0.5966], ["N", 0.4927, 0.8317, 0.5964], ["N", 0.4991, 0.3363, 0.5967], ["N", 0.6714, 0.6749, 0.5958], ["N", 0.8296, 0.9991, 0.5972], ["N", 0.6672, 0.1654, 0.5963], ["N", 0.8341, 0.5005, 0.5941], ["N", 0.0008, 0.8349, 0.5959], ["N", 0.0021, 0.3327, 0.595], ["Ga", 0.1672, 0.6675, 0.5526], ["Ga", 0.3335, 0.0007, 0.5527], ["Ga", 0.1659, 0.1661, 0.553], ["Ga", 0.3337, 0.4994, 0.5539], ["Ga", 0.4991, 0.833, 0.5535], ["Ga", 0.4992, 0.334, 0.5535], ["Ga", 0.6667, 0.6678, 0.5533], ["Ga", 0.8329, 0.9995, 0.554], ["Ga", 0.667, 0.166, 0.5533], ["Ga", 0.8334, 0.5002, 0.5521], ["Ga", 0.0005, 0.8343, 0.5531], ["Ga", 0.0006, 0.3324, 0.5528], ["N", 0.0, 0.5, 0.5393], ["N", 0.1667, 0.8333, 0.5393], ["N", 0.0, 0.0, 0.5393], ["N", 0.1667, 0.3333, 0.5393], ["N", 0.3333, 0.6667, 0.5393], ["N", 0.3333, 0.1667, 0.5393], ["N", 0.5, 0.5, 0.5393], ["N", 0.6667, 0.8333, 0.5393], ["N", 0.5, 0.0, 0.5393], ["N", 0.6667, 0.3333, 0.5393], ["N", 0.8333, 0.6667, 0.5393], ["N", 0.8333, 0.1667, 0.5393], ["Ga", 0.0, 0.5, 0.4967], ["Ga", 0.1667, 0.8333, 0.4967], ["Ga", 0.0, 0.0, 0.4967], ["Ga", 0.1667, 0.3333, 0.4967], ["Ga", 0.3333, 0.6667, 0.4967], ["Ga", 0.3333, 0.1667, 0.4967], ["Ga", 0.5, 0.5, 0.4967], ["Ga", 0.6667, 0.8333, 0.4967], ["Ga", 0.5, 0.0, 0.4967], ["Ga", 0.6667, 0.3333, 0.4967], ["Ga", 0.8333, 0.6667, 0.4967], ["Ga", 0.8333, 0.1667, 0.4967], ["N", 0.1667, 0.6667, 0.4828], ["N", 0.3333, 1.0, 0.4828], ["N", 0.1667, 0.1667, 0.4828], ["N", 0.3333, 0.5, 0.4828], ["N", 0.5, 0.8333, 0.4828], ["N", 0.5, 0.3333, 0.4828], ["N", 0.6667, 0.6667, 0.4828], ["N", 0.8333, 1.0, 0.4828], ["N", 0.6667, 0.1667, 0.4828], ["N", 0.8333, 0.5, 0.4828], ["N", 0.0, 0.8333, 0.4828], ["N", 1.0, 0.3333, 0.4828], ["Ga", 0.1667, 0.6667, 0.4403], ["Ga", 0.3333, 1.0, 0.4403], ["Ga", 0.1667, 0.1667, 0.4403], ["Ga", 0.3333, 0.5, 0.4403], ["Ga", 0.5, 0.8333, 0.4403], ["Ga", 0.5, 0.3333, 0.4403], ["Ga", 0.6667, 0.6667, 0.4403], ["Ga", 0.8333, 1.0, 0.4403], ["Ga", 0.6667, 0.1667, 0.4403], ["Ga", 0.8333, 0.5, 0.4403], ["Ga", 0.0, 0.8333, 0.4403], ["Ga", 1.0, 0.3333, 0.4403], ["N", 0.0, 0.5, 0.4264], ["N", 0.1667, 0.8333, 0.4264], ["N", 0.0, 0.0, 0.4264], ["N", 0.1667, 0.3333, 0.4264], ["N", 0.3333, 0.6667, 0.4264], ["N", 0.3333, 0.1667, 0.4264], ["N", 0.5, 0.5, 0.4264], ["N", 0.6667, 0.8333, 0.4264], ["N", 0.5, 0.0, 0.4264], ["N", 0.6667, 0.3333, 0.4264], ["N", 0.8333, 0.6667, 0.4264], ["N", 0.8333, 0.1667, 0.4264], ["Ga", 0.0, 0.5, 0.3839], ["Ga", 0.1667, 0.8333, 0.3839], ["Ga", 0.0, 0.0, 0.3839], ["Ga", 0.1667, 0.3333, 0.3839], ["Ga", 0.3333, 0.6667, 0.3839], ["Ga", 0.3333, 0.1667, 0.3839], ["Ga", 0.5, 0.5, 0.3839], ["Ga", 0.6667, 0.8333, 0.3839], ["Ga", 0.5, 0.0, 0.3839], ["Ga", 0.6667, 0.3333, 0.3839], ["Ga", 0.8333, 0.6667, 0.3839], ["Ga", 0.8333, 0.1667, 0.3839], ["N", 0.1667, 0.6667, 0.37], ["N", 0.3333, 1.0, 0.37], ["N", 0.1667, 0.1667, 0.37], ["N", 0.3333, 0.5, 0.37], ["N", 0.5, 0.8333, 0.37], ["N", 0.5, 0.3333, 0.37], ["N", 0.6667, 0.6667, 0.37], ["N", 0.8333, 1.0, 0.37], ["N", 0.6667, 0.1667, 0.37], ["N", 0.8333, 0.5, 0.37], ["N", 0.0, 0.8333, 0.37], ["N", 1.0, 0.3333, 0.37], ["H", 0.3333, 1.0, 0.3478], ["H", 0.1667, 0.1667, 0.3478], ["H", 0.3333, 0.5, 0.3478], ["H", 0.5, 0.8333, 0.3478], ["H", 0.6667, 0.6667, 0.3478], ["H", 0.6667, 0.1667, 0.3478], ["H", 0.8333, 0.5, 0.3478], ["H", 0.0, 0.8333, 0.3478], ["H", 1.0, 0.3333, 0.3478], ["Ga", 0.0021, 0.5042, 0.9993], ["Ga", 0.1716, 0.8301, 0.0134], ["Ga", 0.002, 0.0064, 0.0032], ["Ga", 0.1681, 0.3321, 0.9991], ["Ga", 0.3349, 0.6648, 0.9995], ["Ga", 0.3286, 0.1621, 0.001], ["Ga", 0.5017, 0.4911, 0.0003], ["Ga", 0.6615, 0.8208, 0.0019], ["Ga", 0.4847, 0.985, 0.9989], ["Ga", 0.6685, 0.3334, 0.997], ["Ga", 0.8345, 0.6679, 0.9983], ["Ga", 0.8276, 0.1578, 0.9975], ["N", 0.1698, 0.6614, 0.0162], ["N", 0.3337, 0.0021, 0.0172], ["N", 0.168, 0.1697, 0.0161], ["N", 0.3358, 0.4987, 0.0132], ["N", 0.499, 0.8277, 0.0145], ["N", 0.4999, 0.3248, 0.0135], ["N", 0.6681, 0.6578, 0.0153], ["N", 0.8277, 0.993, 0.0144], ["N", 0.6603, 0.1603, 0.011], ["N", 0.8342, 0.5008, 0.0125], ["N", 0.0028, 0.8345, 0.0142], ["N", 0.9964, 0.3312, 0.0115], ["Ga", 0.1672, 0.6619, 0.0585], ["Ga", 0.3373, 0.0043, 0.0588], ["Ga", 0.1677, 0.1681, 0.0574], ["Ga", 0.3339, 0.4995, 0.0558], ["Ga", 0.4998, 0.8327, 0.0565], ["Ga", 0.5008, 0.3326, 0.0561], ["Ga", 0.6666, 0.6651, 0.0569], ["Ga", 0.8316, 0.9997, 0.0566], ["Ga", 0.6661, 0.1663, 0.0547], ["Ga", 0.8328, 0.4999, 0.0555], ["Ga", 0.9965, 0.8332, 0.0577], ["Ga", 0.9994, 0.3322, 0.0552], ["N", 0.0, 0.5, 0.0703], ["N", 0.1667, 0.8333, 0.0703], ["N", 0.0, 0.0, 0.0703], ["N", 0.1667, 0.3333, 0.0703], ["N", 0.3333, 0.6667, 0.0703], ["N", 0.3333, 0.1667, 0.0703], ["N", 0.5, 0.5, 0.0703], ["N", 0.6667, 0.8333, 0.0703], ["N", 0.5, 0.0, 0.0703], ["N", 0.6667, 0.3333, 0.0703], ["N", 0.8333, 0.6667, 0.0703], ["N", 0.8333, 0.1667, 0.0703], ["Ga", 0.0, 0.5, 0.1129], ["Ga", 0.1667, 0.8333, 0.1129], ["Ga", 0.0, 0.0, 0.1129], ["Ga", 0.1667, 0.3333, 0.1129], ["Ga", 0.3333, 0.6667, 0.1129], ["Ga", 0.3333, 0.1667, 0.1129], ["Ga", 0.5, 0.5, 0.1129], ["Ga", 0.6667, 0.8333, 0.1129], ["Ga", 0.5, 0.0, 0.1129], ["Ga", 0.6667, 0.3333, 0.1129], ["Ga", 0.8333, 0.6667, 0.1129], ["Ga", 0.8333, 0.1667, 0.1129], ["N", 0.1667, 0.6667, 0.1268], ["N", 0.3333, 1.0, 0.1268], ["N", 0.1667, 0.1667, 0.1268], ["N", 0.3333, 0.5, 0.1268], ["N", 0.5, 0.8333, 0.1268], ["N", 0.5, 0.3333, 0.1268], ["N", 0.6667, 0.6667, 0.1268], ["N", 0.8333, 1.0, 0.1268], ["N", 0.6667, 0.1667, 0.1268], ["N", 0.8333, 0.5, 0.1268], ["N", 0.0, 0.8333, 0.1268], ["N", 1.0, 0.3333, 0.1268], ["Ga", 0.1667, 0.6667, 0.1693], ["Ga", 0.3333, 1.0, 0.1693], ["Ga", 0.1667, 0.1667, 0.1693], ["Ga", 0.3333, 0.5, 0.1693], ["Ga", 0.5, 0.8333, 0.1693], ["Ga", 0.5, 0.3333, 0.1693], ["Ga", 0.6667, 0.6667, 0.1693], ["Ga", 0.8333, 1.0, 0.1693], ["Ga", 0.6667, 0.1667, 0.1693], ["Ga", 0.8333, 0.5, 0.1693], ["Ga", 0.0, 0.8333, 0.1693], ["Ga", 1.0, 0.3333, 0.1693], ["N", 0.0, 0.5, 0.1832], ["N", 0.1667, 0.8333, 0.1832], ["N", 0.0, 0.0, 0.1832], ["N", 0.1667, 0.3333, 0.1832], ["N", 0.3333, 0.6667, 0.1832], ["N", 0.3333, 0.1667, 0.1832], ["N", 0.5, 0.5, 0.1832], ["N", 0.6667, 0.8333, 0.1832], ["N", 0.5, 0.0, 0.1832], ["N", 0.6667, 0.3333, 0.1832], ["N", 0.8333, 0.6667, 0.1832], ["N", 0.8333, 0.1667, 0.1832], ["Ga", 0.0, 0.5, 0.2257], ["Ga", 0.1667, 0.8333, 0.2257], ["Ga", 0.0, 0.0, 0.2257], ["Ga", 0.1667, 0.3333, 0.2257], ["Ga", 0.3333, 0.6667, 0.2257], ["Ga", 0.3333, 0.1667, 0.2257], ["Ga", 0.5, 0.5, 0.2257], ["Ga", 0.6667, 0.8333, 0.2257], ["Ga", 0.5, 0.0, 0.2257], ["Ga", 0.6667, 0.3333, 0.2257], ["Ga", 0.8333, 0.6667, 0.2257], ["Ga", 0.8333, 0.1667, 0.2257], ["N", 0.1667, 0.6667, 0.2396], ["N", 0.3333, 1.0, 0.2396], ["N", 0.1667, 0.1667, 0.2396], ["N", 0.3333, 0.5, 0.2396], ["N", 0.5, 0.8333, 0.2396], ["N", 0.5, 0.3333, 0.2396], ["N", 0.6667, 0.6667, 0.2396], ["N", 0.8333, 1.0, 0.2396], ["N", 0.6667, 0.1667, 0.2396], ["N", 0.8333, 0.5, 0.2396], ["N", 0.0, 0.8333, 0.2396], ["N", 1.0, 0.3333, 0.2396], ["H", 0.3333, 1.0, 0.2618], ["H", 0.1667, 0.1667, 0.2618], ["H", 0.3333, 0.5, 0.2618], ["H", 0.5, 0.8333, 0.2618], ["H", 0.6667, 0.6667, 0.2618], ["H", 0.6667, 0.1667, 0.2618], ["H", 0.8333, 0.5, 0.2618], ["H", 0.0, 0.8333, 0.2618], ["H", 1.0, 0.3333, 0.2618], ["O", 0.1868, 0.1616, 0.917], ["La", 0.2711, 0.4025, 0.9122], ["O", 0.8892, 0.3413, 0.8181], ["O", 0.518, 0.4783, 0.9604], ["O", 0.1478, 0.1318, 0.6958], ["O", 0.0424, 0.5737, 0.9615], ["La", 0.5269, 0.2901, 0.8694], ["O", 0.2511, 0.1965, 0.8496], ["La", 0.4642, 0.9273, 0.8581], ["O", 0.9889, 0.498, 0.6479], ["La", 0.8873, 0.5312, 0.9189], ["O", 0.8597, 0.1812, 0.6509], ["Be", 0.577, 0.3601, 0.7303], ["O", 0.4677, 0.0157, 0.649], ["La", 0.8006, 0.6703, 0.8056], ["O", 0.0403, 0.7753, 0.9051], ["O", 0.0005, 0.4298, 0.7721], ["Be", 0.7799, 0.5165, 0.7492], ["O", 0.9996, 0.6098, 0.8206], ["La", 0.3354, 0.4341, 0.8282], ["Be", 0.0796, 0.578, 0.7921], ["La", 0.3823, 0.8163, 0.6828], ["O", 0.9794, 0.9149, 0.7826], ["La", 0.1531, 0.5755, 0.8624], ["N", 0.3347, 0.2984, 0.7848], ["La", 0.8793, 0.0534, 0.771], ["O", 0.3204, 0.6546, 0.9586], ["Be", 0.5806, 0.569, 0.8944], ["Be", 0.315, 0.0107, 0.6588], ["Be", 0.0414, 0.3718, 0.8011], ["O", 0.1794, 0.5228, 0.81], ["Be", 0.5059, 0.732, 0.8973], ["Be", 0.7121, 0.6237, 0.6624], ["O", 0.4004, 0.5778, 0.7717], ["O", 0.4168, 0.7671, 0.8049], ["Be", 0.5272, 0.7146, 0.7955], ["O", 0.7431, 0.7395, 0.6853], ["La", 0.8962, 0.8728, 0.8825], ["O", 0.2912, 0.992, 0.9075], ["O", 0.293, 0.9621, 0.7754], ["La", 0.6402, 0.704, 0.7345], ["Be", 0.8822, 0.0369, 0.9477], ["O", 0.7074, 0.3628, 0.6471], ["N", 0.1559, 0.2962, 0.6507], ["La", 0.028, 0.831, 0.6852], ["O", 0.6604, 0.0205, 0.8284], ["O", 0.4779, 0.6726, 0.6967], ["Be", 0.1859, 0.8232, 0.7603], ["O", 0.1884, 0.6886, 0.7693], ["O", 0.6847, 0.3529, 0.9565], ["Be", 0.1779, 0.2632, 0.7767], ["O", 0.867, 0.721, 0.9592], ["O", 0.8065, 0.1152, 0.9582], ["Be", 0.9555, 0.8433, 0.7506], ["Be", 0.317, 0.1399, 0.9208], ["O", 0.7473, 0.1983, 0.7696], ["O", 0.0111, 0.0384, 0.9637], ["La", 0.8032, 0.0017, 0.6842], ["O", 0.1149, 0.2136, 0.7464], ["O", 0.8791, 0.9276, 0.7296], ["O", 0.2767, 0.6348, 0.6491], ["Be", 0.1848, 0.8705, 0.8873], ["O", 0.622, 0.8442, 0.6515], ["Be", 0.0594, 0.7467, 0.8395], ["O", 0.2751, 0.1186, 0.9626], ["Be", 0.543, 0.6193, 0.9484], ["N", 0.5518, 0.5525, 0.6519], ["O", 0.6427, 0.7613, 0.9634], ["O", 0.5619, 0.4689, 0.7527], ["O", 0.9691, 0.083, 0.8629], ["La", 0.9901, 0.4561, 0.7222], ["O", 0.4879, 0.8497, 0.9131], ["Be", 0.16, 0.1658, 0.9513], ["O", 0.973, 0.8192, 0.8389], ["O", 0.4581, 0.452, 0.8742], ["La", 0.2853, 0.1085, 0.7343], ["Be", 0.5833, 0.7035, 0.6689], ["La", 0.1962, 0.0212, 0.8169], ["Be", 0.1497, 0.1399, 0.6604], ["Be", 0.4124, 0.8081, 0.9433], ["O", 0.1817, 0.316, 0.9601], ["O", 0.492, 0.6108, 0.9178], ["O", 0.5307, 0.1984, 0.7469], ["O", 0.6466, 0.844, 0.7738], ["O", 0.1438, 0.5378, 0.9135], ["O", 0.4729, 0.2552, 0.9205], ["La", 0.1471, 0.8831, 0.9485], ["Be", 0.8434, 0.351, 0.784], ["O", 0.7843, 0.4586, 0.7798], ["O", 0.6712, 0.5097, 0.9107], ["O", 0.0026, 0.9939, 0.6516], ["O", 0.7066, 0.4346, 0.8354], ["O", 0.3008, 0.1441, 0.6493], ["La", 0.5569, 0.3016, 0.794], ["Be", 0.8475, 0.4952, 0.6502], ["La", 0.3561, 0.4205, 0.6799], ["O", 0.833, 0.6784, 0.7508], ["O", 0.4642, 0.3154, 0.7053], ["O", 0.9075, 0.4508, 0.871], ["Be", 0.4232, 0.4486, 0.7677], ["O", 0.4506, 0.1114, 0.8269], ["Be", 0.1311, 0.5986, 0.6613], ["O", 0.6724, 0.0932, 0.7141], ["Be", 0.0116, 0.2711, 0.6638], ["O", 0.1323, 0.651, 0.6927], ["O", 0.8498, 0.6384, 0.6493], ["O", 0.4239, 0.6883, 0.8657], ["Be", 0.1692, 0.581, 0.9449], ["O", 0.6318, 0.1433, 0.8842], ["O", 0.0031, 0.2661, 0.6992], ["Be", 0.5794, 0.397, 0.9381], ["Be", 0.2988, 0.6414, 0.7864], ["La", 0.585, 0.2097, 0.6831], ["O", 0.6581, 0.7265, 0.8783], ["La", 0.588, 0.1033, 0.9332], ["Be", 0.7855, 0.7952, 0.9485], ["La", 0.8361, 0.1912, 0.8565], ["N", 0.406, 0.9309, 0.9617], ["O", 0.0688, 0.2457, 0.8004], ["O", 0.188, 0.8562, 0.6489], ["Be", 0.0825, 0.1995, 0.7143], ["Be", 0.1216, 0.2012, 0.8613], ["Be", 0.6839, 0.2114, 0.739], ["La", 0.5243, 0.9793, 0.7844], ["N", 0.2074, 0.8238, 0.8559], ["Be", 0.559, 0.6846, 0.8514], ["O", 0.3265, 0.9971, 0.6942], ["N", 0.7532, 0.3999, 0.7227], ["Be", 0.8628, 0.4579, 0.8367], ["N", 0.5754, 0.6352, 0.8197], ["O", 0.0957, 0.8516, 0.7368], ["O", 0.8292, 0.9144, 0.9265], ["O", 0.1451, 0.3526, 0.8663]]}, "structure_after_r2scan": {"lattice_angstrom": [[9.567, 5.524, 0.0], [-9.567, 5.524, 0.0], [0.0, 0.0, 46.026]], "sites_fractional": [["Ga", 0.0023, 0.5004, 0.6063], ["Ga", 0.1681, 0.8374, 0.6099], ["Ga", 0.9985, 0.0014, 0.6102], ["Ga", 0.1688, 0.332, 0.6109], ["Ga", 0.3273, 0.6632, 0.6093], ["Ga", 0.329, 0.1678, 0.6089], ["Ga", 0.5083, 0.5107, 0.6124], ["Ga", 0.6614, 0.8382, 0.6107], ["Ga", 0.4957, 0.0023, 0.6096], ["Ga", 0.6679, 0.3352, 0.6076], ["Ga", 0.8365, 0.6691, 0.6074], ["Ga", 0.8375, 0.1712, 0.6101], ["N", 0.1657, 0.6707, 0.5949], ["N", 0.332, 0.003, 0.5947], ["N", 0.1635, 0.1652, 0.5946], ["N", 0.3367, 0.5012, 0.5964], ["N", 0.4936, 0.8335, 0.5961], ["N", 0.4999, 0.3376, 0.5969], ["N", 0.672, 0.6758, 0.5958], ["N", 0.8312, 0.0011, 0.5964], ["N", 0.6674, 0.1663, 0.5961], ["N", 0.8349, 0.5022, 0.5939], ["N", 0.0015, 0.8361, 0.5959], ["N", 0.0032, 0.335, 0.595], ["Ga", 0.1672, 0.6681, 0.5528], ["Ga", 0.3331, 0.0004, 0.553], ["Ga", 0.1661, 0.1665, 0.5531], ["Ga", 0.3338, 0.4996, 0.554], ["Ga", 0.499, 0.8333, 0.5536], ["Ga", 0.4992, 0.3342, 0.5539], ["Ga", 0.6668, 0.6679, 0.5535], ["Ga", 0.8331, 0.9998, 0.5538], ["Ga", 0.6669, 0.166, 0.5535], ["Ga", 0.8337, 0.5005, 0.5521], ["Ga", 0.0009, 0.8344, 0.5534], ["Ga", 0.0009, 0.3329, 0.553], ["N", 0.0, 0.5, 0.5393], ["N", 0.1667, 0.8333, 0.5393], ["N", 0.0, 0.0, 0.5393], ["N", 0.1667, 0.3333, 0.5393], ["N", 0.3333, 0.6667, 0.5393], ["N", 0.3333, 0.1667, 0.5393], ["N", 0.5, 0.5, 0.5393], ["N", 0.6667, 0.8333, 0.5393], ["N", 0.5, 0.0, 0.5393], ["N", 0.6667, 0.3333, 0.5393], ["N", 0.8333, 0.6667, 0.5393], ["N", 0.8333, 0.1667, 0.5393], ["Ga", 0.0, 0.5, 0.4967], ["Ga", 0.1667, 0.8333, 0.4967], ["Ga", 0.0, 0.0, 0.4967], ["Ga", 0.1667, 0.3333, 0.4967], ["Ga", 0.3333, 0.6667, 0.4967], ["Ga", 0.3333, 0.1667, 0.4967], ["Ga", 0.5, 0.5, 0.4967], ["Ga", 0.6667, 0.8333, 0.4967], ["Ga", 0.5, 0.0, 0.4967], ["Ga", 0.6667, 0.3333, 0.4967], ["Ga", 0.8333, 0.6667, 0.4967], ["Ga", 0.8333, 0.1667, 0.4967], ["N", 0.1667, 0.6667, 0.4828], ["N", 0.3333, 1.0, 0.4828], ["N", 0.1667, 0.1667, 0.4828], ["N", 0.3333, 0.5, 0.4828], ["N", 0.5, 0.8333, 0.4828], ["N", 0.5, 0.3333, 0.4828], ["N", 0.6667, 0.6667, 0.4828], ["N", 0.8333, 1.0, 0.4828], ["N", 0.6667, 0.1667, 0.4828], ["N", 0.8333, 0.5, 0.4828], ["N", 0.0, 0.8333, 0.4828], ["N", 1.0, 0.3333, 0.4828], ["Ga", 0.1667, 0.6667, 0.4403], ["Ga", 0.3333, 1.0, 0.4403], ["Ga", 0.1667, 0.1667, 0.4403], ["Ga", 0.3333, 0.5, 0.4403], ["Ga", 0.5, 0.8333, 0.4403], ["Ga", 0.5, 0.3333, 0.4403], ["Ga", 0.6667, 0.6667, 0.4403], ["Ga", 0.8333, 1.0, 0.4403], ["Ga", 0.6667, 0.1667, 0.4403], ["Ga", 0.8333, 0.5, 0.4403], ["Ga", 0.0, 0.8333, 0.4403], ["Ga", 1.0, 0.3333, 0.4403], ["N", 0.0, 0.5, 0.4264], ["N", 0.1667, 0.8333, 0.4264], ["N", 0.0, 0.0, 0.4264], ["N", 0.1667, 0.3333, 0.4264], ["N", 0.3333, 0.6667, 0.4264], ["N", 0.3333, 0.1667, 0.4264], ["N", 0.5, 0.5, 0.4264], ["N", 0.6667, 0.8333, 0.4264], ["N", 0.5, 0.0, 0.4264], ["N", 0.6667, 0.3333, 0.4264], ["N", 0.8333, 0.6667, 0.4264], ["N", 0.8333, 0.1667, 0.4264], ["Ga", 0.0, 0.5, 0.3839], ["Ga", 0.1667, 0.8333, 0.3839], ["Ga", 0.0, 0.0, 0.3839], ["Ga", 0.1667, 0.3333, 0.3839], ["Ga", 0.3333, 0.6667, 0.3839], ["Ga", 0.3333, 0.1667, 0.3839], ["Ga", 0.5, 0.5, 0.3839], ["Ga", 0.6667, 0.8333, 0.3839], ["Ga", 0.5, 0.0, 0.3839], ["Ga", 0.6667, 0.3333, 0.3839], ["Ga", 0.8333, 0.6667, 0.3839], ["Ga", 0.8333, 0.1667, 0.3839], ["N", 0.1667, 0.6667, 0.37], ["N", 0.3333, 1.0, 0.37], ["N", 0.1667, 0.1667, 0.37], ["N", 0.3333, 0.5, 0.37], ["N", 0.5, 0.8333, 0.37], ["N", 0.5, 0.3333, 0.37], ["N", 0.6667, 0.6667, 0.37], ["N", 0.8333, 1.0, 0.37], ["N", 0.6667, 0.1667, 0.37], ["N", 0.8333, 0.5, 0.37], ["N", 0.0, 0.8333, 0.37], ["N", 1.0, 0.3333, 0.37], ["H", 0.3333, 1.0, 0.3478], ["H", 0.1667, 0.1667, 0.3478], ["H", 0.3333, 0.5, 0.3478], ["H", 0.5, 0.8333, 0.3478], ["H", 0.6667, 0.6667, 0.3478], ["H", 0.6667, 0.1667, 0.3478], ["H", 0.8333, 0.5, 0.3478], ["H", 0.0, 0.8333, 0.3478], ["H", 1.0, 0.3333, 0.3478], ["Ga", 0.0031, 0.5038, 0.9988], ["Ga", 0.1713, 0.832, 0.0138], ["Ga", 0.0011, 0.0078, 0.0025], ["Ga", 0.1685, 0.3324, 0.9984], ["Ga", 0.3364, 0.6657, 0.9999], ["Ga", 0.3271, 0.1625, 0.0002], ["Ga", 0.501, 0.4929, 0.9992], ["Ga", 0.6628, 0.8227, 0.0019], ["Ga", 0.4862, 0.9869, 0.9992], ["Ga", 0.6675, 0.3334, 0.9966], ["Ga", 0.8349, 0.67, 0.9976], ["Ga", 0.8266, 0.159, 0.9969], ["N", 0.1699, 0.663, 0.0159], ["N", 0.3338, 0.004, 0.0172], ["N", 0.1678, 0.1703, 0.0159], ["N", 0.3357, 0.4987, 0.0133], ["N", 0.5, 0.8289, 0.0147], ["N", 0.4989, 0.3264, 0.0129], ["N", 0.668, 0.6581, 0.0149], ["N", 0.8276, 0.9951, 0.0144], ["N", 0.661, 0.1621, 0.0114], ["N", 0.835, 0.5021, 0.0119], ["N", 0.0022, 0.8359, 0.0142], ["N", 0.9968, 0.3312, 0.0114], ["Ga", 0.1671, 0.6617, 0.0583], ["Ga", 0.3376, 0.005, 0.0587], ["Ga", 0.1677, 0.1682, 0.057], ["Ga", 0.3339, 0.4991, 0.0557], ["Ga", 0.5001, 0.8329, 0.0566], ["Ga", 0.5006, 0.3329, 0.0555], ["Ga", 0.6664, 0.6648, 0.0565], ["Ga", 0.8316, 0.0, 0.0564], ["Ga", 0.6664, 0.1666, 0.0547], ["Ga", 0.8328, 0.5001, 0.0551], ["Ga", 0.9958, 0.8334, 0.0575], ["Ga", 0.9994, 0.3319, 0.0549], ["N", 0.0, 0.5, 0.0703], ["N", 0.1667, 0.8333, 0.0703], ["N", 0.0, 0.0, 0.0703], ["N", 0.1667, 0.3333, 0.0703], ["N", 0.3333, 0.6667, 0.0703], ["N", 0.3333, 0.1667, 0.0703], ["N", 0.5, 0.5, 0.0703], ["N", 0.6667, 0.8333, 0.0703], ["N", 0.5, 0.0, 0.0703], ["N", 0.6667, 0.3333, 0.0703], ["N", 0.8333, 0.6667, 0.0703], ["N", 0.8333, 0.1667, 0.0703], ["Ga", 0.0, 0.5, 0.1129], ["Ga", 0.1667, 0.8333, 0.1129], ["Ga", 0.0, 0.0, 0.1129], ["Ga", 0.1667, 0.3333, 0.1129], ["Ga", 0.3333, 0.6667, 0.1129], ["Ga", 0.3333, 0.1667, 0.1129], ["Ga", 0.5, 0.5, 0.1129], ["Ga", 0.6667, 0.8333, 0.1129], ["Ga", 0.5, 0.0, 0.1129], ["Ga", 0.6667, 0.3333, 0.1129], ["Ga", 0.8333, 0.6667, 0.1129], ["Ga", 0.8333, 0.1667, 0.1129], ["N", 0.1667, 0.6667, 0.1268], ["N", 0.3333, 1.0, 0.1268], ["N", 0.1667, 0.1667, 0.1268], ["N", 0.3333, 0.5, 0.1268], ["N", 0.5, 0.8333, 0.1268], ["N", 0.5, 0.3333, 0.1268], ["N", 0.6667, 0.6667, 0.1268], ["N", 0.8333, 1.0, 0.1268], ["N", 0.6667, 0.1667, 0.1268], ["N", 0.8333, 0.5, 0.1268], ["N", 0.0, 0.8333, 0.1268], ["N", 1.0, 0.3333, 0.1268], ["Ga", 0.1667, 0.6667, 0.1693], ["Ga", 0.3333, 1.0, 0.1693], ["Ga", 0.1667, 0.1667, 0.1693], ["Ga", 0.3333, 0.5, 0.1693], ["Ga", 0.5, 0.8333, 0.1693], ["Ga", 0.5, 0.3333, 0.1693], ["Ga", 0.6667, 0.6667, 0.1693], ["Ga", 0.8333, 1.0, 0.1693], ["Ga", 0.6667, 0.1667, 0.1693], ["Ga", 0.8333, 0.5, 0.1693], ["Ga", 0.0, 0.8333, 0.1693], ["Ga", 1.0, 0.3333, 0.1693], ["N", 0.0, 0.5, 0.1832], ["N", 0.1667, 0.8333, 0.1832], ["N", 0.0, 0.0, 0.1832], ["N", 0.1667, 0.3333, 0.1832], ["N", 0.3333, 0.6667, 0.1832], ["N", 0.3333, 0.1667, 0.1832], ["N", 0.5, 0.5, 0.1832], ["N", 0.6667, 0.8333, 0.1832], ["N", 0.5, 0.0, 0.1832], ["N", 0.6667, 0.3333, 0.1832], ["N", 0.8333, 0.6667, 0.1832], ["N", 0.8333, 0.1667, 0.1832], ["Ga", 0.0, 0.5, 0.2257], ["Ga", 0.1667, 0.8333, 0.2257], ["Ga", 0.0, 0.0, 0.2257], ["Ga", 0.1667, 0.3333, 0.2257], ["Ga", 0.3333, 0.6667, 0.2257], ["Ga", 0.3333, 0.1667, 0.2257], ["Ga", 0.5, 0.5, 0.2257], ["Ga", 0.6667, 0.8333, 0.2257], ["Ga", 0.5, 0.0, 0.2257], ["Ga", 0.6667, 0.3333, 0.2257], ["Ga", 0.8333, 0.6667, 0.2257], ["Ga", 0.8333, 0.1667, 0.2257], ["N", 0.1667, 0.6667, 0.2396], ["N", 0.3333, 1.0, 0.2396], ["N", 0.1667, 0.1667, 0.2396], ["N", 0.3333, 0.5, 0.2396], ["N", 0.5, 0.8333, 0.2396], ["N", 0.5, 0.3333, 0.2396], ["N", 0.6667, 0.6667, 0.2396], ["N", 0.8333, 1.0, 0.2396], ["N", 0.6667, 0.1667, 0.2396], ["N", 0.8333, 0.5, 0.2396], ["N", 0.0, 0.8333, 0.2396], ["N", 1.0, 0.3333, 0.2396], ["H", 0.3333, 1.0, 0.2618], ["H", 0.1667, 0.1667, 0.2618], ["H", 0.3333, 0.5, 0.2618], ["H", 0.5, 0.8333, 0.2618], ["H", 0.6667, 0.6667, 0.2618], ["H", 0.6667, 0.1667, 0.2618], ["H", 0.8333, 0.5, 0.2618], ["H", 0.0, 0.8333, 0.2618], ["H", 1.0, 0.3333, 0.2618], ["O", 0.177, 0.1554, 0.9162], ["La", 0.297, 0.4064, 0.912], ["O", 0.8998, 0.357, 0.8184], ["O", 0.5188, 0.4868, 0.959], ["O", 0.1441, 0.1282, 0.6956], ["O", 0.0483, 0.5643, 0.9605], ["La", 0.529, 0.292, 0.8683], ["O", 0.2723, 0.2125, 0.8502], ["La", 0.479, 0.9309, 0.8529], ["O", 0.9913, 0.5058, 0.6475], ["La", 0.8879, 0.5279, 0.9189], ["O", 0.863, 0.1839, 0.6499], ["Be", 0.5794, 0.3777, 0.7303], ["O", 0.4648, 0.0171, 0.6489], ["La", 0.8147, 0.6871, 0.8083], ["O", 0.061, 0.7728, 0.9054], ["O", 0.0116, 0.4502, 0.773], ["Be", 0.7889, 0.5345, 0.7495], ["O", 0.0082, 0.6226, 0.8224], ["La", 0.3476, 0.4552, 0.8272], ["Be", 0.0888, 0.596, 0.7934], ["La", 0.3751, 0.8208, 0.6838], ["O", 0.9869, 0.9315, 0.7828], ["La", 0.1591, 0.5812, 0.8639], ["N", 0.3398, 0.316, 0.7838], ["La", 0.8826, 0.0654, 0.7738], ["O", 0.3305, 0.6533, 0.9592], ["Be", 0.6106, 0.5825, 0.8918], ["Be", 0.3107, 0.0113, 0.6594], ["Be", 0.0516, 0.39, 0.8015], ["O", 0.1908, 0.5417, 0.8109], ["Be", 0.4987, 0.7386, 0.8983], ["Be", 0.7112, 0.6275, 0.6626], ["O", 0.4035, 0.5972, 0.7705], ["O", 0.4298, 0.7904, 0.8045], ["Be", 0.5372, 0.737, 0.794], ["O", 0.7469, 0.7473, 0.6847], ["La", 0.931, 0.8955, 0.8835], ["O", 0.3016, 0.9996, 0.9089], ["O", 0.2999, 0.9794, 0.7737], ["La", 0.6492, 0.7188, 0.7349], ["Be", 0.8758, 0.0409, 0.947], ["O", 0.7101, 0.3652, 0.6467], ["N", 0.1609, 0.3031, 0.651], ["La", 0.0144, 0.849, 0.6864], ["O", 0.688, 0.0436, 0.8235], ["O", 0.4911, 0.6974, 0.6966], ["Be", 0.19, 0.8381, 0.76], ["O", 0.1962, 0.7089, 0.7713], ["O", 0.6763, 0.3474, 0.9562], ["Be", 0.1819, 0.2789, 0.7762], ["O", 0.8697, 0.7258, 0.9585], ["O", 0.8004, 0.1198, 0.9574], ["Be", 0.9611, 0.8578, 0.7512], ["Be", 0.311, 0.1407, 0.9217], ["O", 0.7625, 0.2219, 0.767], ["O", 0.0034, 0.0451, 0.9637], ["La", 0.7862, 0.0138, 0.6858], ["O", 0.1162, 0.2249, 0.7462], ["O", 0.8872, 0.9448, 0.7288], ["O", 0.2806, 0.6398, 0.6487], ["Be", 0.2057, 0.8746, 0.8882], ["O", 0.6298, 0.8532, 0.6503], ["Be", 0.0808, 0.7632, 0.8398], ["O", 0.2694, 0.1157, 0.9619], ["Be", 0.5541, 0.6319, 0.9472], ["N", 0.5499, 0.5594, 0.6522], ["O", 0.6499, 0.7714, 0.9633], ["O", 0.5657, 0.4861, 0.7521], ["O", 0.9873, 0.0962, 0.8602], ["La", 0.9853, 0.4475, 0.7231], ["O", 0.4771, 0.8483, 0.9141], ["Be", 0.152, 0.1637, 0.9505], ["O", 0.004, 0.8449, 0.8389], ["O", 0.4803, 0.4701, 0.8718], ["La", 0.2872, 0.1232, 0.7349], ["Be", 0.5898, 0.7163, 0.6688], ["La", 0.2071, 0.0401, 0.8158], ["Be", 0.1537, 0.1464, 0.6604], ["Be", 0.4143, 0.8065, 0.9448], ["O", 0.1859, 0.3184, 0.9594], ["O", 0.5262, 0.634, 0.9151], ["O", 0.5359, 0.2182, 0.7473], ["O", 0.6485, 0.8646, 0.7712], ["O", 0.1713, 0.5389, 0.9135], ["O", 0.4625, 0.2656, 0.9199], ["La", 0.1599, 0.8769, 0.9489], ["Be", 0.853, 0.369, 0.7842], ["O", 0.7932, 0.4761, 0.78], ["O", 0.6773, 0.5054, 0.9109], ["O", 0.0057, 0.0029, 0.6506], ["O", 0.7153, 0.442, 0.8365], ["O", 0.3008, 0.1452, 0.649], ["La", 0.5642, 0.329, 0.7942], ["Be", 0.8488, 0.4994, 0.6507], ["La", 0.354, 0.4399, 0.6814], ["O", 0.84, 0.6949, 0.7516], ["O", 0.4619, 0.3309, 0.7057], ["O", 0.9159, 0.4569, 0.8722], ["Be", 0.428, 0.4687, 0.7671], ["O", 0.4632, 0.1214, 0.824], ["Be", 0.134, 0.5935, 0.662], ["O", 0.6673, 0.1108, 0.7132], ["Be", 0.0121, 0.2678, 0.6638], ["O", 0.1419, 0.6326, 0.6944], ["O", 0.8463, 0.6401, 0.6489], ["O", 0.4678, 0.7124, 0.8652], ["Be", 0.179, 0.5723, 0.9451], ["O", 0.6357, 0.1434, 0.883], ["O", 0.9957, 0.2565, 0.6985], ["Be", 0.5797, 0.3998, 0.9376], ["Be", 0.308, 0.6638, 0.7866], ["La", 0.5723, 0.2192, 0.6827], ["O", 0.7132, 0.7162, 0.8714], ["La", 0.5753, 0.1, 0.9311], ["Be", 0.7918, 0.8048, 0.9478], ["La", 0.8472, 0.1987, 0.855], ["N", 0.4035, 0.9273, 0.9627], ["O", 0.0772, 0.2632, 0.8005], ["O", 0.1829, 0.8568, 0.6504], ["Be", 0.0735, 0.1899, 0.7145], ["Be", 0.1397, 0.2157, 0.8608], ["Be", 0.6876, 0.2361, 0.7382], ["La", 0.5338, 0.0056, 0.7809], ["N", 0.2285, 0.8309, 0.8566], ["Be", 0.5904, 0.6885, 0.8504], ["O", 0.3315, 0.009, 0.6945], ["N", 0.754, 0.417, 0.7222], ["Be", 0.8716, 0.4686, 0.8378], ["N", 0.5867, 0.6501, 0.8162], ["O", 0.0982, 0.8642, 0.7365], ["O", 0.8283, 0.9206, 0.9252], ["O", 0.1656, 0.3661, 0.8671]]}, "definitions": "The barrier for holes is the channel's valence edge less the insulator's, and that for electrons is the insulator's conduction edge less the channel's. By our own rule, the glass's valence edge passes over one filled level for every 20 anions, which in oxides usually puts it 0.2 to 0.7 eV under the highest, and with nitrogen can put it further. Its conduction edge passes over up to as many empty levels that are spread over fewer than ten atoms.", "run_times": ["r²SCAN and HSE06 on the channel's crystal (4 atoms): 11 s on 16 vCPUs (Intel Xeon).", "melt, quench and vibrations of the glass with PET-MAD, 6 runs (118 atoms): 1,017 to 1,913 s each on 4 vCPUs (AMD EPYC, Intel Xeon).", "r²SCAN relaxation of the glass in the DFT code, 6 runs (118 atoms): 192 to 790 s each on 16 vCPUs (AMD EPYC, Intel Xeon).", "levels of the glass in the DFT code, once with HSE06 and twice with dielectric-dependent PBE0, 6 runs (118 atoms): 216 to 395 s each on 16 vCPUs (AMD EPYC, Intel Xeon).", "melt and quench of the insulator on the channel with PET-MAD, 10 runs (301 atoms): 750 to 2,170 s each on 16 vCPUs (AMD EPYC, Intel Xeon).", "r²SCAN relaxation of the stack in the DFT code, 10 runs (391 atoms): 477 to 1,384 s each on 16 vCPUs (AMD EPYC, Intel Xeon)."]}